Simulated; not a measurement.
{"series": "Guests on F's site in CaF2 (Fm-3m)", "what_changes": "the guest", "about": "These values are gathered from the members' own records, and the series may have further members that aren't given here. A pair of members is compared in the methods that have both. The methods disagree on it if two put it in opposite orders, each by more than any stated margin, and it's otherwise too close to tell if one is within that margin. Signs are counted likewise. A percentage is null where the mean size is within the margin. Agreement between methods doesn't show that they're right.", "quantities": [{"quantity": "the donor level, at which it stops being positive, in eV below the conduction-band bottom", "methods_and_checks": ["Each member is one guest atom in a supercell at one k-point, corrected for the cell's size, and usually by a larger cell in r²SCAN, which in narrow gaps has four. With VASP its structures were searched for in PBEsol and relaxed in r²SCAN, with rVV10 where that is named. The hybrids HSE06 and DD-RSH-CAM, in our DFT code, start mainly from those and from each other's, and r²SCAN's levels are set against HSE06's band edges, so the three aren't independent. Spin–orbit coupling is left out. Where an element has several sites, members may be on different ones. A value that isn't settled is left out, and the members' own records have further doubts. On 104 measured levels r²SCAN was 14% of the gap off on average, which passed our mark. It missed on 3d metals on a site and in Ge. On 105 measured levels HSE06 was 13% of the gap off on average, which passed our mark. It missed on 3d metals on a site, on interstitials and in Ge. On 98 measured levels DD-RSH-CAM was 16% of the gap off on average, which passed our mark. It missed on 3d metals on a site, on interstitials, in Ge, on single acceptors, on interstitial hydrogen and on 3d metals. The tests of the method as it's run here weren't blind: the calculation, and our rules for which values count, were refined after results on those cases had been seen, though nothing was fitted to them. In earlier blind tests against measurement, all three passed our mark on hydrogen and missed it on single donors, and r²SCAN passed it on 3d metals and missed it on single acceptors. A level in the gap is never negative, so the tally of signs says nothing here."], "members": [{"member": "H", "note": "It is (+2/0) in each method.", "r²SCAN": 5.05, "HSE06": 4.79, "DD-RSH-CAM": 5.85}, {"member": "B", "r²SCAN": 3.14, "HSE06": 2.95, "DD-RSH-CAM": 3.93}, {"member": "C", "r²SCAN": 4.92, "HSE06": 4.66, "DD-RSH-CAM": 5.84}, {"member": "N", "r²SCAN": 6.26, "HSE06": 5.99, "DD-RSH-CAM": 7.29}, {"member": "O", "note": "It was also given starting structures that our other runs suggested, which other members may have lacked.", "r²SCAN": 7.38, "HSE06": 7.29, "DD-RSH-CAM": 8.32}, {"member": "Si", "note": "It is (+1/−1) in DD-RSH-CAM.", "r²SCAN": 2.75, "HSE06": 2.58, "DD-RSH-CAM": 3.68}, {"member": "P", "r²SCAN": 4.07, "HSE06": 4.14, "DD-RSH-CAM": 5.2}, {"member": "S", "r²SCAN": 5.79, "HSE06": 5.49, "DD-RSH-CAM": 6.76}, {"member": "Cl", "note": "It is (+2/0) in HSE06 and DD-RSH-CAM.", "r²SCAN": 7.78, "HSE06": 7.75, "DD-RSH-CAM": 9.09}, {"member": "As", "note": "It is (+2/0) in DD-RSH-CAM.", "r²SCAN": 3.99, "HSE06": 4.01, "DD-RSH-CAM": 5.27}, {"member": "Se", "r²SCAN": 5.4, "HSE06": 5.18, "DD-RSH-CAM": 6.5}, {"member": "Br", "note": "It is (+2/0) in HSE06 and DD-RSH-CAM.", "r²SCAN": 7.24, "HSE06": 7.15, "DD-RSH-CAM": 8.51}], "agreement": {"margin": 0.05, "all methods": {"on_each_member's_sign": {"agree": 12, "disagree": 0}, "on_each_pair's_order": {"agree": 63, "disagree": 2, "too_close_to_tell": 1}}, "HSE06 against r²SCAN": {"on_each_member's_sign": {"agree": 12, "disagree": 0}, "on_each_pair's_order": {"agree": 66, "disagree": 0}, "mean_difference": -0.149, "mean_absolute_difference_as_percent_of_the_mean_size": 3.1, "mean_absolute_difference_in_changes_between_members_as_percent_of_their_mean_size": 7.3}, "DD-RSH-CAM against r²SCAN": {"on_each_member's_sign": {"agree": 12, "disagree": 0}, "on_each_pair's_order": {"agree": 63, "disagree": 2, "too_close_to_tell": 1}, "mean_difference": 1.04, "mean_absolute_difference_as_percent_of_the_mean_size": 19.6, "mean_absolute_difference_in_changes_between_members_as_percent_of_their_mean_size": 10.8}}}, {"quantity": "the acceptor level, at which it turns negative, in eV above the valence-band top", "methods_and_checks": ["Each member is one guest atom in a supercell at one k-point, corrected for the cell's size, and usually by a larger cell in r²SCAN, which in narrow gaps has four. With VASP its structures were searched for in PBEsol and relaxed in r²SCAN, with rVV10 where that is named. The hybrids HSE06 and DD-RSH-CAM, in our DFT code, start mainly from those and from each other's, and r²SCAN's levels are set against HSE06's band edges, so the three aren't independent. Spin–orbit coupling is left out. Where an element has several sites, members may be on different ones. A value that isn't settled is left out, and the members' own records have further doubts. On 104 measured levels r²SCAN was 14% of the gap off on average, which passed our mark. It missed on 3d metals on a site and in Ge. On 105 measured levels HSE06 was 13% of the gap off on average, which passed our mark. It missed on 3d metals on a site, on interstitials and in Ge. On 98 measured levels DD-RSH-CAM was 16% of the gap off on average, which passed our mark. It missed on 3d metals on a site, on interstitials, in Ge, on single acceptors, on interstitial hydrogen and on 3d metals. The tests of the method as it's run here weren't blind: the calculation, and our rules for which values count, were refined after results on those cases had been seen, though nothing was fitted to them. In earlier blind tests against measurement, all three passed our mark on hydrogen and missed it on single donors, and r²SCAN passed it on 3d metals and missed it on single acceptors. A level in the gap is never negative, so the tally of signs says nothing here."], "members": [{"member": "H", "note": "It is (0/−2) in each method.", "r²SCAN": 9.43, "HSE06": 9.43, "DD-RSH-CAM": 12.34}, {"member": "B", "r²SCAN": 6.9, "HSE06": 7.01, "DD-RSH-CAM": 9.8}, {"member": "C", "r²SCAN": 7.01, "HSE06": 6.98, "DD-RSH-CAM": 10.08}, {"member": "N", "r²SCAN": 5.67, "HSE06": 5.73, "DD-RSH-CAM": 8.92}, {"member": "O", "note": "It was also given starting structures that our other runs suggested, which other members may have lacked.", "r²SCAN": 4.17, "HSE06": 4.19, "DD-RSH-CAM": 7.48}, {"member": "Si", "note": "It is (+1/−1) in DD-RSH-CAM.", "r²SCAN": 6.75, "HSE06": 6.89, "DD-RSH-CAM": 9.66}, {"member": "P", "r²SCAN": 5.83, "HSE06": 6.03, "DD-RSH-CAM": 8.7}, {"member": "S", "r²SCAN": 4.84, "HSE06": 4.78, "DD-RSH-CAM": 7.58}, {"member": "Cl", "note": "None is counted, though there may be one, in each method."}, {"member": "As", "r²SCAN": 6.0, "HSE06": 6.12, "DD-RSH-CAM": 8.83}, {"member": "Se", "r²SCAN": 5.11, "HSE06": 5.09, "DD-RSH-CAM": 7.86}, {"member": "Br", "note": "It isn't settled in HSE06.", "r²SCAN": 9.39, "DD-RSH-CAM": 12.44}], "agreement": {"margin": 0.05, "all methods": {"on_each_member's_sign": {"agree": 11, "disagree": 0}, "on_each_pair's_order": {"agree": 51, "disagree": 2, "too_close_to_tell": 2}}, "DD-RSH-CAM against r²SCAN": {"on_each_member's_sign": {"agree": 11, "disagree": 0}, "on_each_pair's_order": {"agree": 52, "disagree": 2, "too_close_to_tell": 1}, "mean_difference": 2.96, "mean_absolute_difference_as_percent_of_the_mean_size": 45.8, "mean_absolute_difference_in_changes_between_members_as_percent_of_their_mean_size": 11.1}, "HSE06 against r²SCAN": {"on_each_member's_sign": {"agree": 10, "disagree": 0}, "on_each_pair's_order": {"agree": 44, "disagree": 0, "too_close_to_tell": 1}, "mean_difference": 0.054, "mean_absolute_difference_as_percent_of_the_mean_size": 1.2, "mean_absolute_difference_in_changes_between_members_as_percent_of_their_mean_size": 6.1}}}, {"quantity": "formation energy from the elements at 0 K, with the Fermi level in mid-gap, in eV", "methods_and_checks": ["The guest comes from its element at 0 K, and any atom that it replaces returns to its own, so no compound limits their chemical potentials. The Fermi level is in the middle of HSE06's gap, and each method has its own lowest charge there. The elements have r²SCAN's structures and magnetic orders in each method, but for weak moments and moves worth under 0.05 eV, and any change that r²SCAN found in a larger supercell is added in each. Unless it's noted otherwise, the r²SCAN and rev-vdW-DF2 values are VASP's, shifted by our DFT code's difference from it on single points in r²SCAN. The HSE06 value comes from the same code and supercells as its levels, with no dispersion forces. The rev-vdW-DF2 value comes from single points in VASP on r²SCAN's structures and spins, at each charge within 0.5 eV of the lowest in r²SCAN. HSE06's and rev-vdW-DF2's formation energies haven't been checked against measurements."], "members": [{"member": "H", "r²SCAN": 5.42, "HSE06": 5.26, "rev-vdW-DF2": 5.24}, {"member": "C", "note": "The charge in mid-gap is 0 in r²SCAN, +1 in HSE06, 0 in rev-vdW-DF2.", "r²SCAN": 11.06, "HSE06": 11.12, "rev-vdW-DF2": 11.05}, {"member": "N", "r²SCAN": 8.82, "HSE06": 8.88, "rev-vdW-DF2": 8.81}, {"member": "O", "note": "It was also given starting structures that our other runs suggested, which other members may have lacked.", "r²SCAN": 3.76, "HSE06": 3.85, "rev-vdW-DF2": 3.44}, {"member": "Si", "note": "The shift of VASP's values is 0.36 eV downwards.", "r²SCAN": 8.99, "HSE06": 8.55, "rev-vdW-DF2": 8.61}, {"member": "P", "note": "The charge in mid-gap is +1 in r²SCAN, +2 in HSE06, +2 in rev-vdW-DF2.", "r²SCAN": 10.14, "HSE06": 9.8, "rev-vdW-DF2": 9.79}, {"member": "S", "r²SCAN": 7.49, "HSE06": 7.5, "rev-vdW-DF2": 7.35}, {"member": "Cl", "r²SCAN": 3.63, "HSE06": 3.72, "rev-vdW-DF2": 3.49}, {"member": "As", "note": "The shift of VASP's values is 0.22 eV downwards.", "r²SCAN": 9.86, "rev-vdW-DF2": 9.51}, {"member": "Se", "r²SCAN": 8.29, "HSE06": 8.29, "rev-vdW-DF2": 8.18}, {"member": "Br", "r²SCAN": 5.27, "HSE06": 5.24, "rev-vdW-DF2": 5.22}], "agreement": {"margin": 0.1, "all methods": {"on_each_member's_sign": {"agree": 11, "disagree": 0}, "on_each_pair's_order": {"agree": 52, "disagree": 1, "too_close_to_tell": 2}}, "rev-vdW-DF2 against r²SCAN": {"on_each_member's_sign": {"agree": 11, "disagree": 0}, "on_each_pair's_order": {"agree": 52, "disagree": 1, "too_close_to_tell": 2}, "mean_difference": -0.185, "mean_absolute_difference_as_percent_of_the_mean_size": 2.5, "mean_absolute_difference_in_changes_between_members_as_percent_of_their_mean_size": 5.4}, "HSE06 against r²SCAN": {"on_each_member's_sign": {"agree": 10, "disagree": 0}, "on_each_pair's_order": {"agree": 43, "disagree": 1, "too_close_to_tell": 1}, "mean_difference": -0.066, "mean_absolute_difference_as_percent_of_the_mean_size": 1.8, "mean_absolute_difference_in_changes_between_members_as_percent_of_their_mean_size": 6.5}}}, {"quantity": "its charge with the Fermi level in mid-gap", "methods_and_checks": ["Each member is one guest atom in a supercell at one k-point, corrected for the cell's size, and usually by a larger cell in r²SCAN, which in narrow gaps has four. With VASP its structures were searched for in PBEsol and relaxed in r²SCAN, with rVV10 where that is named. The hybrids HSE06 and DD-RSH-CAM, in our DFT code, start mainly from those and from each other's, and r²SCAN's levels are set against HSE06's band edges, so the three aren't independent. Spin–orbit coupling is left out. Where an element has several sites, members may be on different ones. A value that isn't settled is left out, and the members' own records have further doubts. On 104 measured levels r²SCAN was 14% of the gap off on average, which passed our mark. It missed on 3d metals on a site and in Ge. On 105 measured levels HSE06 was 13% of the gap off on average, which passed our mark. It missed on 3d metals on a site, on interstitials and in Ge. On 98 measured levels DD-RSH-CAM was 16% of the gap off on average, which passed our mark. It missed on 3d metals on a site, on interstitials, in Ge, on single acceptors, on interstitial hydrogen and on 3d metals. The tests of the method as it's run here weren't blind: the calculation, and our rules for which values count, were refined after results on those cases had been seen, though nothing was fitted to them. In earlier blind tests against measurement, all three passed our mark on hydrogen and missed it on single donors, and r²SCAN passed it on 3d metals and missed it on single acceptors. In the tallies, a charge of 0 or two equal charges count as too close to tell."], "members": [{"member": "H", "r²SCAN": 0.0, "HSE06": 0.0, "DD-RSH-CAM": 2.0}, {"member": "C", "r²SCAN": 0.0, "HSE06": 1.0, "DD-RSH-CAM": 2.0}, {"member": "N", "r²SCAN": 0.0, "HSE06": 0.0, "DD-RSH-CAM": 0.0}, {"member": "O", "note": "It was also given starting structures that our other runs suggested, which other members may have lacked.", "r²SCAN": -1.0, "HSE06": -1.0, "DD-RSH-CAM": 0.0}, {"member": "Si", "r²SCAN": 3.0, "HSE06": 3.0, "DD-RSH-CAM": 5.0}, {"member": "P", "r²SCAN": 1.0, "HSE06": 2.0, "DD-RSH-CAM": 2.0}, {"member": "S", "r²SCAN": 0.0, "HSE06": 0.0, "DD-RSH-CAM": 0.0}, {"member": "Cl", "r²SCAN": 0.0, "HSE06": 0.0, "DD-RSH-CAM": 0.0}, {"member": "As", "r²SCAN": 2.0}, {"member": "Se", "r²SCAN": 0.0, "HSE06": 0.0, "DD-RSH-CAM": 1.0}, {"member": "Br", "r²SCAN": 0.0, "HSE06": 0.0, "DD-RSH-CAM": 0.0}], "agreement": {"all methods": {"on_each_member's_sign": {"agree": 2, "disagree": 0, "too_close_to_tell": 8}, "on_each_pair's_order": {"agree": 18, "disagree": 0, "too_close_to_tell": 27}}, "HSE06 against r²SCAN": {"on_each_member's_sign": {"agree": 3, "disagree": 0, "too_close_to_tell": 7}, "on_each_pair's_order": {"agree": 24, "disagree": 0, "too_close_to_tell": 21}, "mean_difference": 0.2, "mean_absolute_difference_as_percent_of_the_mean_size": 40.0, "mean_absolute_difference_in_changes_between_members_as_percent_of_their_mean_size": 37.2}, "DD-RSH-CAM against r²SCAN": {"on_each_member's_sign": {"agree": 2, "disagree": 0, "too_close_to_tell": 8}, "on_each_pair's_order": {"agree": 18, "disagree": 0, "too_close_to_tell": 27}, "mean_difference": 0.9, "mean_absolute_difference_as_percent_of_the_mean_size": 180.0, "mean_absolute_difference_in_changes_between_members_as_percent_of_their_mean_size": 104.7}}}, {"quantity": "the distance from the guest to its nearest atom at that charge, in Å", "methods_and_checks": ["It is VASP's, in the first supercell, after a search in PBEsol, and wasn't checked against measurement. Each functional relaxes from the last one's structure, and stops once it's predicted to gain under 8 meV more (16 in r²SCAN, after its first step), so distances may be a few hundredths of an Å off its own minimum, or still the last one's."], "members": [{"member": "H", "r²SCAN": 2.36}, {"member": "C", "r²SCAN": 2.47}, {"member": "N", "r²SCAN": 2.42}, {"member": "O", "note": "It was also given starting structures that our other runs suggested, which other members may have lacked.", "r²SCAN": 2.24}, {"member": "Si", "r²SCAN": 1.71}, {"member": "P", "r²SCAN": 1.78}, {"member": "S", "r²SCAN": 2.58}, {"member": "Cl", "r²SCAN": 2.57}, {"member": "As", "r²SCAN": 1.91}, {"member": "Se", "r²SCAN": 2.64}, {"member": "Br", "r²SCAN": 2.61}]}]}